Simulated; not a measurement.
{"formula": "Zn3FeCr8S16", "space_group": "R3m", "property": "electric field gradients and quadrupole couplings", "method": {"name": "r²SCAN", "program": "dft", "known_error": "In our tests on 74 crystals, none a known magnet or with a U, 83 quadrupole couplings lay typically 10% from the measured ones, but small ones can be far off, and in four salts with nearly degenerate d orbitals Fe's Mössbauer splittings were mostly 1.6 to 3 times too large."}, "notes": ["The gradients are for atoms at rest. Vzz is the tensor's principal value of largest size. A coupling is the size of eQVzz/h, for the isotope's tabulated quadrupole moment Q (Stone, IAEA, INDC(NDS)-0833, 2021). A site's number counts its element's sites in the structure's order.", "The remaining notes are on the crystal's structure and ground state.", "r²SCAN's large moments can open a gap in a chalcogenide or pnictide of Fe, Co or Ni that is really a metal, as FeSe is, though a real gap may also be over twice as wide.", "r²SCAN can choose the wrong magnetic order, or give one to a crystal that really has none."], "caution": "The crystal's structure or ground state is in some doubt; see the notes after the results.", "values": {"sites": {"Zn1": {"Vzz_1e21_V_per_m2": -0.147, "asymmetry": 0.76, "Vzz_axis": "at right angles to c", "isotope": "67Zn", "quadrupole_coupling_size_MHz": 0.434, "highest_NQR_line_MHz": 0.119}, "Zn2": {"Vzz_1e21_V_per_m2": -0.061, "asymmetry": 0.68, "Vzz_axis": "towards a neighbouring S", "isotope": "67Zn", "quadrupole_coupling_size_MHz": 0.181, "highest_NQR_line_MHz": 0.051}, "Zn3": {"Vzz_1e21_V_per_m2": -0.123, "asymmetry": 0.65, "Vzz_axis": "towards a neighbouring S", "isotope": "67Zn", "quadrupole_coupling_size_MHz": 0.364, "highest_NQR_line_MHz": 0.102}, "Fe": {"Vzz_1e21_V_per_m2": 15.1, "asymmetry": 0.0}, "Cr1": {"Vzz_1e21_V_per_m2": -0.55, "asymmetry": 0.49, "isotope": "53Cr", "quadrupole_coupling_size_MHz": 1.98, "highest_NQR_line_MHz": 1.03}, "Cr2": {"Vzz_1e21_V_per_m2": -0.66, "asymmetry": 0.41, "isotope": "53Cr", "quadrupole_coupling_size_MHz": 2.4, "highest_NQR_line_MHz": 1.23}, "Cr3": {"Vzz_1e21_V_per_m2": 0.65, "asymmetry": 0.42, "isotope": "53Cr", "quadrupole_coupling_size_MHz": 2.37, "highest_NQR_line_MHz": 1.22}, "Cr4": {"Vzz_1e21_V_per_m2": -0.82, "asymmetry": 0.38, "isotope": "53Cr", "quadrupole_coupling_size_MHz": 2.97, "highest_NQR_line_MHz": 1.52}, "S1": {"Vzz_1e21_V_per_m2": 3.01, "asymmetry": 0.04, "isotope": "33S", "quadrupole_coupling_size_MHz": 5.06, "highest_NQR_line_MHz": 2.53}, "S2": {"Vzz_1e21_V_per_m2": 2.98, "asymmetry": 0.11, "isotope": "33S", "quadrupole_coupling_size_MHz": 4.99, "highest_NQR_line_MHz": 2.5}, "S3": {"Vzz_1e21_V_per_m2": 1.07, "asymmetry": 0.52, "isotope": "33S", "quadrupole_coupling_size_MHz": 1.8, "highest_NQR_line_MHz": 0.939}, "S4": {"Vzz_1e21_V_per_m2": 3.13, "asymmetry": 0.05, "isotope": "33S", "quadrupole_coupling_size_MHz": 5.25, "highest_NQR_line_MHz": 2.63}, "S5": {"Vzz_1e21_V_per_m2": 2.97, "asymmetry": 0.06, "isotope": "33S", "quadrupole_coupling_size_MHz": 4.99, "highest_NQR_line_MHz": 2.5}, "S6": {"Vzz_1e21_V_per_m2": 1.29, "asymmetry": 0.18, "isotope": "33S", "quadrupole_coupling_size_MHz": 2.17, "highest_NQR_line_MHz": 1.09}, "S7": {"Vzz_1e21_V_per_m2": 3.05, "asymmetry": 0.03, "isotope": "33S", "quadrupole_coupling_size_MHz": 5.12, "highest_NQR_line_MHz": 2.56}, "S8": {"Vzz_1e21_V_per_m2": 2.99, "asymmetry": 0.07, "isotope": "33S", "quadrupole_coupling_size_MHz": 5.03, "highest_NQR_line_MHz": 2.51}}}, "structure": {"cell": {"a": 7.061, "c": 34.628}, "sites": [["Zn", "3a", 0, 0, 0], ["Zn", "3a", 0, 0, 0.1253], ["Zn", "3a", 0, 0, 0.5002], ["Fe", "3a", 0, 0, 0.6249], ["Cr", "3a", 0, 0, 0.3125], ["Cr", "3a", 0, 0, 0.8125], ["Cr", "9b", 0.167, 0.833, 0.3959], ["Cr", "9b", 0.167, 0.833, 0.8961], ["S", "3a", 0, 0, 0.1924], ["S", "3a", 0, 0, 0.4331], ["S", "3a", 0, 0, 0.6915], ["S", "3a", 0, 0, 0.9328], ["S", "9b", 0.1544, 0.8456, 0.7693], ["S", "9b", 0.1547, 0.8453, 0.2695], ["S", "9b", 0.1791, 0.8209, 0.0224], ["S", "9b", 0.1796, 0.8204, 0.5226]], "relaxed_in": "r²SCAN", "starting_structure": "a calculated one from the Materials Project"}, "ground_state": {"method": "r²SCAN", "program": "dft", "energy_above_hull_meV_per_atom": 0, "magnetic_order": "ferrimagnetic"}, "notes_on_the_results": {"notes": ["The gradients are those of the magnetic state, whose order, uneven filling of the orbitals or slight distortion can give a site a gradient or an asymmetry that the structure's symmetry forbids. Where it makes a site's atoms differ, the largest is given. Vzz runs from +0.51 to +0.65 at Cr3 and from +2.92 to +3.05 at S7. An NQR line leaves out the hyperfine field of that order, which would split it.", "The remaining notes are on the crystal's structure and ground state.", "In its magnetic order, a distortion strains the crystal by up to 0.3% and shifts atoms by up to 0.02 Å, which is averaged out in the structure that is given."]}, "run_times": {"this_property": ["r²SCAN single point with electric field gradients (28 atoms, 196 k-points, spin-polarised): 4.1 min on 16 vCPUs (AMD EPYC)."]}}